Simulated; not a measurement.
{"formula": "Ni2HfSn", "space_group": "Fm-3m", "property": "relaxed structure and ground state", "method": {"name": "MS2", "program": "VASP 6.6.1", "in_general": "The crystal is relaxed with density functional theory in VASP, a plane-wave PAW code, using MS2, a meta-GGA functional, with spin. DFT starts from a learned potential's guess (PET-MAD or PET-OMat) where that lies near the starting structure, and from the starting structure too where the guess goes far. A few collinear magnetic orders are tried wherever a moment survives, and the relaxation keeps the starting symmetry unless such an order lowers it. All this is at 0 K, for perfectly ordered crystals, without zero-point energy, spin–orbit coupling, a Hubbard U or long-range dispersion forces. VASP gives the energies, forces and stresses, and our own optimiser moves the atoms and the cell, with the stress corrected for the finite cutoff. In our tests, runs on one structure settled in states up to 0.17 eV per atom apart, and volumes were up to 8% too small."}, "values": {"volume_Å3_per_atom": 14.83, "density_g_per_cm3": 11.61, "formation_energy_eV_per_atom": -0.503, "band_gap_eV": 0.0, "magnetic_order": "none"}, "structure": {"cell": {"a": 6.191}, "sites": [["Ni", "8c", 0.25, 0.25, 0.25], ["Hf", "4a", 0, 0, 0], ["Sn", "4b", 0.5, 0.5, 0.5]], "relaxed_in": "MS2", "starting_structure": "a measured one from the Crystallography Open Database", "before_relaxation": {"space_group": "Fm-3m", "cell": {"a": 6.24}, "sites": [["Ni", "8c", 0.25, 0.25, 0.25], ["Hf", "4a", 0, 0, 0], ["Sn", "4b", 0.5, 0.5, 0.5]]}}, "measured": ["Measured at an unlisted temperature: a = 6.240 Å (Journal of Magnetism and Magnetic Materials 30, 374, 1983; COD 1523151). The relaxed volume is 2.3% smaller."], "notes_on_the_results": {"notes": ["Relaxed Ni₂HfSn: space group Fm-3m, 4 atoms in the primitive cell, 14.83 Å³ per atom, 11.61 g/cm³", "Neighbours: Ni has 4 Hf at 2.68 Å, 4 Sn at 2.68 Å and 6 Ni at 3.10 Å. Hf has 8 Ni at 2.68 Å and 6 Sn at 3.10 Å. Sn has 8 Ni at 2.68 Å and 6 Hf at 3.10 Å.", "Formation energy: −0.503 eV per atom, from ferromagnetic fcc Ni (space group Fm-3m), hcp Hf (space group P6_3/mmc) and white Sn (space group I4_1/amd; MS2 puts this form 43 meV per atom lower than grey Sn).", "Magnetism: no moments. No lower state came from starting with parallel spins.", "Band gap (MS2): none, so it is a metal. The density of states at the Fermi level, averaged over about 0.1 eV, is 0.48 per eV per atom."]}, "run_times": {"this_calculation": ["VASP, MS2 single point, 4 runs (4 atoms, light settings): from 1.9 min (7×7×7 k-mesh) to 5.9 min (7×7×7 k-mesh, spin-polarised) on 4 vCPUs, summing to 14 min.", "The learned potential PET-OMat, finite-difference Hessian to precondition DFT's relaxation, 2 runs (4 atoms): 10 to 12 s each on 4 vCPUs (AMD EPYC).", "VASP, MS2 relaxation (4 atoms, 7×7×7 k-mesh, 2 steps): 3.6 min on 4 vCPUs (AMD EPYC).", "VASP, MS2 relaxation (4 atoms, 12×12×12 k-mesh, 3 steps): 6.5 min on 16 vCPUs (Intel Xeon).", "VASP, MS2 single point with band energies (4 atoms, 9×9×9 k-mesh, bands at 72 k-points): 4.4 min on 4 vCPUs (AMD EPYC).", "Together these used 3.2 vCPU-hours."]}}